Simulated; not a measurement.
{"formula": "C14H16N2NiO6", "space_group": "P2_1/c", "property": "refractive index and optical absorption", "method": {"name": "r²SCAN+rVV10 by independent particles, moved to HSE06's gap, without excitons, local fields, phonons or spin–orbit coupling", "program": "dft", "known_error": "We have no test on magnets, and in our tests on 54 other crystals with direct gaps over 1.2 eV, it missed the refractive index measured below the gap by 3% on average."}, "notes": ["In a magnet one shift for all transitions is crude, and those within an ion's own shell, which colour many such crystals, are missing.", "The onsets share the error of HSE06's gap. In our tests on 44 magnetic insulators of 3d metals, HSE06 missed the measured gap, mostly an edge of absorption, by 0.7 eV on average, and was usually too wide.", "Coordinates of k are in the reciprocal axes of the conventional cell.", "The remaining notes are on the crystal's structure and ground state.", "Without a U, the gap in r²SCAN+rVV10 of a compound with moments on an open d shell can be several times too narrow.", "r²SCAN+rVV10 can choose the wrong magnetic order, or give one to a crystal that really has none."], "caution": "Some of these results are doubtful; see the notes after them.", "values": {"refractive_index_at_long_wavelengths": 1.74, "electronic_permittivity": 3.02, "refractive_index_at_589_nm": 1.77, "refractive_index_at_589_nm_by_polarisation": {"along c": 1.6, "perpendicular to the bc plane": 1.83, "along b": 1.86}, "birefringence_at_long_wavelengths": 0.236, "birefringence_at_589_nm": 0.257, "abbe_number": 34, "onset_of_direct_absorption_at_1_per_μm_eV": 4.76, "onset_above_band_gap_eV": 0.6, "onset_of_direct_absorption_at_10_per_μm_eV": 5.39, "direct_absorption_at_589_nm_per_μm": 0, "efficiency_of_an_ideal_solar_cell_0.5_μm_thick_by_direct_absorption_percent": 0.0}, "structure": {"cell": {"a": 8.159, "b": 6.999, "c": 12.786, "beta": 115.64}, "sites": [["N", "4e", 0.2784, -0.0028, 0.0755], ["H", "4e", 0.0441, 0.1133, 0.2111], ["H", "4e", 0.0536, 0.7072, 0.8656], ["H", "4e", 0.1986, 0.04, 0.792], ["H", "4e", 0.2281, 0.1179, 0.6028], ["H", "4e", 0.2734, 0.7115, 0.1079], ["H", "4e", 0.3854, 0.0518, 0.5473], ["H", "4e", 0.3536, 0.7291, 0.8645], ["H", "4e", 0.3889, 0.1707, 0.3076], ["Ni", "2a", 0, 0, 0], ["C", "4e", 0.1285, 0.1561, 0.422], ["C", "4e", 0.2859, 0.1589, 0.5429], ["C", "4e", 0.3456, 0.0307, 0.8299], ["C", "4e", 0.3623, 0.6701, 0.6143], ["C", "4e", 0.3792, 0.1527, 0.0825], ["C", "4e", 0.4317, 0.6427, 0.3702], ["C", "4e", 0.451, 0.1911, 0.8381], ["O", "4e", 0.0041, 0.2213, 0.8967], ["O", "4e", 0.0155, 0.1775, 0.1365], ["O", "4e", 0.1293, 0.0274, 0.3531]], "relaxed_in": "r²SCAN+rVV10", "starting_structure": "a measured one from the Crystallography Open Database"}, "ground_state": {"method": "r²SCAN+rVV10", "program": "dft", "energy_above_hull_meV_per_atom": 137, "magnetic_order": "ferromagnetic", "kind_of_order_is_decided_in_this_method": false}, "notes_on_the_results": {"notes": ["Every transition is moved up by 1.59 eV, which makes the least direct gap 4.22 eV, as in HSE06. The band gap in HSE06 is 4.16 eV, and without phonons nothing is absorbed between the two.", "The transition across r²SCAN+rVV10's least direct gap, at the zone-boundary point k = (0.5, 0, 0), is forbidden or nearly so: its Kane energy 2|p|²/m is under 0.01 eV. The first transition at that point whose mean Kane energy is 1 eV or more lies 1.26 eV higher.", "Direct absorption that is under 1 per μm, but can still matter in a thick piece, begins at the least direct gap of 4.22 eV.", "Some polarisation reaches 1 per μm at 4.29 eV, but from 4.39 to 4.71 eV none does, and only at 5.12 eV do they all. The first polarisation lies at 46° from c and the last at 4° from c, 42° apart. In between, the strongest absorption falls back to 0.22 per μm, at 4.57 eV.", "Up to 11 eV, the mean ε₂, smoothed by 0.1 eV, has peaks of 3.9 at 6.8 eV, 3.5 at 7.2 eV, 1.9 at 8.6 eV and 1.4 at 10.5 eV.", "A weaker band lies below the main absorption, and the onset at 1 per μm may be either's.", "The remaining notes are on the crystal's structure and ground state.", "Its volume ends 6% smaller than in the measured structure from which it began. The calculation leaves out thermal and zero-point expansion.", "The magnetic order is undecided, since the lowest states are too close to rank with confidence."]}, "run_times": {"this_property": ["HSE06 single point with band energies (78 atoms, 12 k-points, bands at 6 k-points, spin-polarised): 2.1 min on 32 vCPUs (Intel Xeon).", "r²SCAN+rVV10 single point with independent-particle optics (78 atoms, 60 k-points, 30-point k-mesh for the optics, 319 bands, k·p interpolation between the k-points, spin-polarised): 1.9 min on 16 vCPUs (Intel Xeon).", "r²SCAN+rVV10 single point with independent-particle optics (78 atoms, 60 k-points, 1 k-point for the optics, 115 empty bands, spin-polarised): 4.0 min on 16 vCPUs (Intel Xeon).", "Together these used 2.7 vCPU-hours."]}}